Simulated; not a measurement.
{"property": "core-level binding energies and their shifts (XPS)", "surface": "W(110), with half a layer of O in threefold hollows (2×1)", "species": "SiMe3Cl (chlorotrimethylsilane), after a reaction on the surface. It is split into C3H9Si (bonded to the surface's O) and Cl (bonded to the surface's W). Within the adsorbate 1 Si–Cl bond opened.", "structure_from": "r²SCAN+rVV10 in our DFT code relaxed it, after a search with a learned potential. That search was for the whole adsorbate and met this product on the way, so other products may lie lower, and the barrier to it wasn't calculated. In that functional it lies at -1.80 eV from the clean slab and the free adsorbate.", "series": ["Core levels of the products of the adsorption of trimethylsilyl compounds, Me3SiX, on W(110), with half a layer of O in threefold hollows (2×1), changing the group X", "Core levels of the products of the adsorption of the methylchlorosilanes on W(110), with half a layer of O in threefold hollows (2×1), changing the number of Cl", "Core levels of the products of the adsorption of SiMe3Cl on metals with adsorbed O, changing the metal, with its usual cover of O"], "slab": "The slab was cut from the bulk crystal, with 4 atomic layers. The lowest 2 are held at the bulk's places. Here its cell has 64 W, 8 O, Si, 3 C, 9 H and Cl in all, on 1.13 nm², which makes 0.88 of the added species per nm².", "definition": "A binding energy is the energy that takes one electron out of that atom's core shell, with the other electrons relaxed and the nuclei held, as in the main line of an X-ray photoelectron spectrum (XPS). It counts from the Fermi level. For a shift from a gas, the clean face's work function is added. A shift is this line less the other, so that a positive one is a higher binding energy. Its initial-state part is the change in the depth of the shell's Kohn–Sham level without a hole, and its final-state part is the rest, which is negative where the hole is better screened. Satellites, multiplets and vibrations are left out.", "method": "Plane-wave PAW DFT in VASP 6.6.1, in r²SCAN, RPBE and PBEsol, all on that one structure, with a cutoff of 450 eV, real-space projectors, Gaussian smearing of 0.15 eV, a Γ-centred 3×3 mesh, and the Coulomb kernel cut off across the vacuum. The PAW files are W_sv_GW, O, Si_GW, C, H and Cl_GW. Each energy is the difference of two self-consistent total energies, with and without the hole (ΔSCF). The hole is spherical and has no spin, and the rest of the core is frozen. The runs have no spin. The electron goes to the Fermi level. Our own classical correction, for a charge and its mirror image with the calculated dipole, takes out the repulsion of the hole's periodic images. Charges are Bader's, from critic2, and count the hole's own. They're only a rough guide to a shift, since a hole makes its atom's basin swell, and the border between two atoms of one element moves easily. So a species' gain of Bader electrons overstates what the hole draws from the slab, most of all where its atom is bonded to the surface. A bond here is a distance within about 0.4 Å of the sum of two covalent radii. For H that is 0.3 Å, so a line's fragment may be named without an H that bridges to the surface.", "scale": "The calculation gives only differences, so each functional is made to match one measured line of each element, which no shift depends on: Si 2p3/2 at 107.1 eV in SiH4 gas (our estimate from the 107.3 eV that Ozaki et al., 2016 give for Si 2p, which we take for the doublet's centre); Cl 2p3/2 at 207.39 eV in HCl gas (as given by Beach, 1985); C 1s at 290.84 eV in CH4 gas (as given by Wang and Chong, 2025); W 4f7/2 at 31.4 eV from the Fermi level in tungsten (as given by the X-Ray Data Booklet); O 1s at 539.9 eV in H2O gas (as given by Ozaki et al., 2016).", "known_errors": "Our lab check was on faces of metals, clean and with atoms or small molecules. r²SCAN missed 19 measured shifts of the substrate's own top atoms by 0.07 eV on average, or 20% of their mean size (RPBE by 0.06 eV and PBEsol by 0.06 eV), and by 0.1 at most, and had the right sign in 15 of the 15 of 0.2 eV or more. It missed 34 binding energies by 0.20 eV on average, or 0.05% (RPBE by 0.26 eV and PBEsol by 0.27 eV), and by 0.7 at most. In a change of those from one species or surface to another it missed by 0.29 eV, or 23% of the changes' mean size. That met our own marks. It had no case like this one, with such a species on this sort of substrate, so these values' errors may be larger. On the molecules by which we chose the PAW files, r²SCAN's shifts differed on average from those of all-electron PySCF, whose whole core relaxes, by 0.18 eV for Si (7%; 6 molecules; 0.11 eV in the final-state part alone), 0.09 eV for Cl (3%; 7 molecules; 0.03 eV in the final-state part alone), 0.05 eV for C (1%; 10 molecules; 0.03 eV in the final-state part alone), 0.07 eV for W (1%; 4 molecules; 0.03 eV in the final-state part alone) and 0.03 eV for O (2%; 8 molecules; 0.05 eV in the final-state part alone). In tests on Al, Cu or Ru, a line moved by 0.02 eV on average and 0.07 at most with the holes twice as far apart, at the same coverage (6 holes, in PBEsol); by 0.01 eV on average and 0.02 at most with a finer k-mesh (6 holes, in PBEsol); by 0.04 eV on average and 0.14 at most with a cutoff of 600 eV and exact projectors (6 holes, in r²SCAN). At the top of a tall species the holes' distance moved one by 0.11 eV. No thicker slab of a metal was tested. No shift of a surface species from a free molecule was checked against measurements, and such a one also has the error of the face's vacuum level. The lines are for this coverage, and include the field of the species in the other cells. In three PBEsol tests outside metals, a quarter of the coverage moved a line by 0.14 to 0.37 eV, or 14 to 27% of the species' change to the vacuum level. A line also depends on its structure: bonds 0.02 Å shorter moved one molecule's Hf 4f by 0.22 eV.", "substrate": {"about": "Its own lines are of a hole in a supercell of 64 atoms of the bulk crystal, at the slab's calculated lattice. The scales' crystals have lattices of their own, so even a pure metal's line can differ a little from the one that sets its scale.", "binding_energy_eV": {"W 4f7/2": {"r²SCAN": 31.39, "RPBE": 31.39, "PBEsol": 31.39}}, "clean_face's_work_function_eV": {"r²SCAN": 5.08, "RPBE": 4.87, "PBEsol": 5.15}, "work_function_with_the_species_in_r²SCAN_eV": 4.32}, "lines": [{"line": "Si 2p3/2", "atom": "Si1", "which_is": "Si in C3H9Si, bonded to 3 C, and to O of the surface", "atoms_like_it_with_itself": 1, "bond_lengths_ang": {"C": [1.85, 1.86, 1.86], "surface O": [1.73]}, "height_over_the_clean_face's_outermost_heavy_atom_ang": 2.0, "binding_energy_eV": {"r²SCAN": 101.01, "RPBE": 101.04, "PBEsol": 100.96}, "shifts": [{"from": "free SiMe3Cl's Si bonded to 3 C and Cl", "eV": {"r²SCAN": -0.82, "RPBE": -0.9, "PBEsol": -0.79}, "initial-state_part_in_r²SCAN_eV": 0.85, "final-state_part_in_r²SCAN_eV": -1.67}], "in_r²SCAN": {"bader_charge_without_and_with_the_hole_e": [2.88, 2.14], "species'_gain_of_bader_electrons_with_the_hole": 0.43, "correction_for_the_hole's_images_already_included_eV": -0.12}}, {"line": "Cl 2p3/2", "atom": "Cl2", "which_is": "Cl, bonded to 3 W of the surface", "atoms_like_it_with_itself": 1, "bond_lengths_ang": {"surface W": [2.48, 2.61, 2.71]}, "height_over_the_clean_face's_outermost_heavy_atom_ang": 0.8, "binding_energy_eV": {"r²SCAN": 199.2, "RPBE": 199.26, "PBEsol": 199.29}, "shifts": [{"from": "free SiMe3Cl's Cl bonded to Si", "eV": {"r²SCAN": -1.04, "RPBE": -1.13, "PBEsol": -0.89}, "initial-state_part_in_r²SCAN_eV": 2.14, "final-state_part_in_r²SCAN_eV": -3.18}], "in_r²SCAN": {"bader_charge_without_and_with_the_hole_e": [-0.57, -0.05], "species'_gain_of_bader_electrons_with_the_hole": 0.49, "correction_for_the_hole's_images_already_included_eV": -0.01}}, {"line": "C 1s", "atom": "C3", "which_is": "C in C3H9Si, bonded to 3 H and Si", "atoms_like_it_with_itself": 3, "bond_lengths_ang": {"H": [1.09, 1.09, 1.09], "Si": [1.86]}, "height_over_the_clean_face's_outermost_heavy_atom_ang": 2.4, "binding_energy_eV": {"r²SCAN": 284.11, "RPBE": 284.23, "PBEsol": 284.13}, "shifts": [{"from": "free SiMe3Cl's C bonded to 3 H and Si", "eV": {"r²SCAN": -0.95, "RPBE": -1.01, "PBEsol": -0.92}, "initial-state_part_in_r²SCAN_eV": 0.71, "final-state_part_in_r²SCAN_eV": -1.66}], "in_r²SCAN": {"bader_charge_without_and_with_the_hole_e": [-0.78, -1.45], "species'_gain_of_bader_electrons_with_the_hole": 0.25, "range_of_the_like_atoms'_initial-state_shifts_from_this_one_eV": [-0.09, 0.03], "correction_for_the_hole's_images_already_included_eV": -0.17}}, {"line": "W 4f7/2", "atom": "W4", "which_is": "surface W bonded to O and 10 W, and to Cl of the species", "atoms_like_it_with_itself": 2, "bond_lengths_ang": {"O": [2.08], "W": "2.63 to 3.24", "species Cl": [2.71]}, "height_over_the_clean_face's_outermost_heavy_atom_ang": -1.2, "binding_energy_eV": {"r²SCAN": 31.56, "RPBE": 31.54, "PBEsol": 31.54}, "shifts": [{"from": "the substrate's own line", "eV": {"r²SCAN": 0.17, "RPBE": 0.15, "PBEsol": 0.15}, "initial-state_part_in_r²SCAN_eV": 0.34, "final-state_part_in_r²SCAN_eV": -0.17}], "in_r²SCAN": {"bader_charge_without_and_with_the_hole_e": [0.46, -0.09], "range_of_the_like_atoms'_initial-state_shifts_from_this_one_eV": [0.0, 0.08], "correction_for_the_hole's_images_already_included_eV": 0.0}}, {"line": "O 1s", "atom": "O5", "which_is": "surface O bonded to 3 W, and to Si of the species", "atoms_like_it_with_itself": 1, "bond_lengths_ang": {"W": [2.11, 2.25, 2.26], "species Si": [1.73]}, "height_over_the_clean_face's_outermost_heavy_atom_ang": 0.2, "binding_energy_eV": {"r²SCAN": 531.67, "RPBE": 531.69, "PBEsol": 531.86}, "in_r²SCAN": {"bader_charge_without_and_with_the_hole_e": [-1.43, -0.92], "correction_for_the_hole's_images_already_included_eV": -0.02}}, {"line": "W 4f7/2", "atom": "W6", "which_is": "surface W bonded to 2 O and 10 W, and to Cl of the species", "atoms_like_it_with_itself": 1, "bond_lengths_ang": {"O": [2.05, 2.1], "W": "2.71 to 3.20", "species Cl": [2.61]}, "height_over_the_clean_face's_outermost_heavy_atom_ang": -1.1, "binding_energy_eV": {"r²SCAN": 31.86, "RPBE": 31.83, "PBEsol": 31.82}, "shifts": [{"from": "the substrate's own line", "eV": {"r²SCAN": 0.47, "RPBE": 0.43, "PBEsol": 0.43}, "initial-state_part_in_r²SCAN_eV": 0.59, "final-state_part_in_r²SCAN_eV": -0.12}], "in_r²SCAN": {"bader_charge_without_and_with_the_hole_e": [0.74, 0.2], "correction_for_the_hole's_images_already_included_eV": 0.0}}], "agreement_of_the_functionals": {"shifts_whose_sign_they_agree_on": 5, "shifts_whose_sign_they_disagree_on": 0, "their_mean_span": "0.10 eV, or 14% of the shifts' mean size"}, "clean_face's_top_atoms'_binding_energies_in_r²SCAN_eV": ["O bonded to 3 W, 0.0 Å deep: 530.49", "W bonded to 2 O and 10 W, 1.1 Å deep: 31.77", "W bonded to O and 10 W, 1.2 Å deep: 31.50", "W bonded to 14 W, 3.4 Å deep: 31.40"], "structure": {"about": "In Å, with z along the outward normal. The atoms with lines are numbered, and the rest of the species and the slab's nearest atoms follow.", "cell_ang": [[10.951, 0.0, 0.0], [-3.65, 10.325, 0.0], [0.0, 0.0, 22.0]], "atoms": ["Si1 0.00 0.00 0.00", "Cl2 -3.74 2.69 -1.13", "C3 1.72 -0.54 0.45", "W4 -3.50 4.51 -3.12", "O5 -0.10 0.11 -1.72", "W6 -5.21 1.81 -3.10", "H 1.80 -0.55 1.54", "H 1.96 -1.55 0.09", "H 2.48 0.15 0.08", "C -1.30 -1.22 0.52", "H -1.34 -1.27 1.61", "H -2.29 -0.91 0.17", "H -1.10 -2.22 0.13", "C -0.32 1.68 0.72", "H -1.32 2.05 0.51", "H -0.19 1.61 1.81", "H 0.40 2.42 0.35", "O -6.64 2.75 -1.97", "O -1.98 5.34 -1.96", "O -5.68 0.11 -1.95", "W 1.21 -0.78 -3.11", "W 0.31 1.80 -3.14", "W -1.67 -0.65 -3.17", "W -2.50 1.84 -3.10", "O -2.95 7.88 -1.97", "O -1.01 2.75 -1.96", "W -6.13 4.40 -3.12", "W -4.37 7.04 -3.16", "W -2.46 5.71 -5.32", "W -4.29 3.12 -5.34", "W -6.11 0.53 -5.34", "W -4.26 -0.78 -3.11", "W -8.03 1.91 -3.17", "W -0.61 4.38 -3.13", "W -5.21 5.71 -5.36", "W -7.12 -0.66 -3.18", "W -7.02 3.12 -5.33", "W -1.53 6.97 -3.12", "W -3.38 0.55 -5.36", "W -1.56 3.13 -5.31"]}, "run_times": ["the ground state of a slab in VASP, in PBEsol and then RPBE and then r²SCAN (86 atoms): 7,058 s on 16 vCPUs (Intel Xeon).", "a core hole of a slab in VASP, in PBEsol and then RPBE and then r²SCAN, 6 runs (86 atoms): 3,843 to 8,121 s each on 16 vCPUs (AMD EPYC, Intel Xeon)."]}